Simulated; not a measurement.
{"formula": "K2Mg2SbP", "space_group": "P4mm", "property": "effective masses", "method": {"name": "r²SCAN+rVV10 without spin–orbit coupling or phonons, as the bare bands' conductivity masses, averaged over each edge's carriers at 300 K", "program": "The DFT code and BoltzTraP2 26.3.1", "known_error": "In our tests against HSE06 with spin–orbit coupling, r²SCAN's mean masses were 8% off for the electrons of 12 semiconductors and 13% off for the holes of nine, which were mostly too light."}, "notes": ["A carrier's mass is the harmonic mean over directions.", "The distance to the next band is the least at one k-point, among the states within 0.1 eV of the edge.", "Spin–orbit coupling on its heavy atoms can change the masses markedly.", "Spin–orbit coupling splits a degenerate valence top, and can make the holes' density-of-states mass lighter.", "The remaining notes are on the crystal's structure and ground state.", "The gap in r²SCAN+rVV10 is typically 20 to 30% too narrow, by our tests.", "With spin–orbit coupling a gap in r²SCAN+rVV10 is usually too narrow, so it needn't be nearer the real one than the gap without."], "values": {"electron_mass_mₑ": 0.28, "electron_masses_by_direction_mₑ": {"in the ab plane": 0.28, "along c": 0.27}, "electron_density_of_states_mass_mₑ": 0.26, "effective_density_of_conduction_states_at_300_K_per_cm3": 3.4e+18, "conduction_bottom_at": "Γ", "distance_to_the_next_conduction_band_eV": 0.29, "hole_mass_mₑ": 0.65, "hole_masses_by_direction_mₑ": {"in the ab plane": 0.43, "along c": 28}, "hole_density_of_states_mass_mₑ": 3.5, "effective_density_of_valence_states_at_300_K_per_cm3": 1.6e+20, "valence_top_at": "Z", "distance_to_the_next_valence_band_eV": 0.0}, "structure": {"cell": {"a": 4.612, "c": 7.885}, "sites": [["K", "1a", 0, 0, 0], ["K", "1b", 0.5, 0.5, 0.2832], ["Mg", "2c", 0.5, 0, 0.6631], ["Sb", "1a", 0, 0, 0.4489], ["P", "1b", 0.5, 0.5, 0.836]], "relaxed_in": "r²SCAN+rVV10", "starting_structure": "a calculated one from the Open Quantum Materials Database"}, "ground_state": {"method": "r²SCAN+rVV10", "program": "dft", "energy_above_hull_meV_per_atom": 29, "magnetic_order": "none"}, "notes_on_the_results": {"notes": ["Two bands meet at the valence top, to within 5 meV."]}, "run_times": {"this_property": ["r²SCAN+rVV10 single point with band energies, 2 runs (6 atoms, 75 k-points): 7 s (bands at 1 k-point) and 12 s (bands at 40 k-points) on 4 vCPUs (Intel Xeon).", "r²SCAN+rVV10 single point with band energies, 5 runs (6 atoms, 75 k-points): from 5 s (bands at 156 k-points) to 17 s (bands at 320 k-points) on 16 vCPUs (Intel Xeon), summing to 58 s.", "BoltzTraP2, band interpolation and Boltzmann transport (6 atoms, 4 bands, 660 irreducible k-points): 16 s on 4 vCPUs (Intel Xeon).", "Together these used 18 vCPU-minutes."]}}